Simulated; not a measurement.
{"formula": "Ba2WO3F4", "space_group": "Cc", "property": "point defect", "of": {"defect": "Ba vacancy", "site": ["Ba", "4a", 0, 0.1181, 0]}, "method": {"name": "HSE06 supercell at one k-point, with the atoms held where r²SCAN left them after a search in PBEsol, and corrected for its size", "program": "VASP 6.6.1, with our DFT code for the band gap and the permittivities, and pydefect 0.10.1 for the correction", "known_error": "This sort of defect wasn't checked systematically, but donors' levels deeper than 0.1 eV were 0.3 eV from measured ones on average, and anion vacancies' 0.5 eV; it binds localised holes less deeply than our study in r²SCAN, by up to 2 eV in the widest gaps."}, "notes": ["Only the nearest neighbours are listed, so longer bonds may be left out.", "In such a compound of W, HSE06's gap may be too wide as well as too narrow, and the levels' depths err with it.", "The remaining notes are on the crystal's structure and ground state.", "In a wide-gap oxide of Ti, V, Nb, Ta, Mo or W, the gap in r²SCAN is typically 0 to 15% below the measured edge of absorption, by our tests.", "With spin–orbit coupling a gap in r²SCAN is usually too narrow, so it needn't be nearer the real one than the gap without."], "caution": "Some of these results are doubtful; see the notes after them.", "values": {"host_band_gap_eV": 5.29, "stable_charges": null, "transition_levels": [{"charges": "+3/-2", "above_valence_band_eV": null, "below_conduction_band_eV": null}]}, "structure": {"cell": {"a": 11.481, "b": 9.438, "c": 7.186, "beta": 126.06}, "sites": [["Ba", "4a", 0, 0.1181, 0], ["Ba", "4a", 0.2076, 0.3246, 0.6716], ["W", "4a", 0.3827, 0.031, 0.5483], ["O", "4a", 0.0583, 0.4077, 0.1783], ["O", "4a", 0.2833, 0.1835, 0.3929], ["O", "4a", 0.3674, 0.0607, 0.7919], ["F", "4a", 0.0022, 0.1507, 0.3785], ["F", "4a", 0.1886, 0.0834, 0.893], ["F", "4a", 0.32, 0.4628, 0.0567], ["F", "4a", 0.4619, 0.1664, 0.1905]], "relaxed_in": "r²SCAN", "starting_structure": "a calculated one from the Materials Project"}, "ground_state": {"method": "r²SCAN", "program": "our DFT code", "energy_above_hull_meV_per_atom": 0, "magnetic_order": "none"}, "notes_on_the_results": {"notes": ["Charges from +4 to −2 were calculated, in a supercell of 80 atoms whose images lie 11.5 Å apart. There, at one mean-value k-point, away from Γ, VASP relaxed 77 defect structures with PBEsol, and then, with r²SCAN, the best at each charge that the defect held. A relaxation stops, often at its first step in the second functional, once it is predicted to gain under 4 meV more in the first or 8 meV in the second, and that gain is counted. One that runs out of steps may have up to 50 meV left. The size correction (after Kumagai and Oba) uses a static permittivity of 10.4 to 19.5 by axis. Of two sites it is on the one that is lowest at a charge of −2, by 0.12 eV in PBEsol. Its other charges were started only there, and on another site its levels may differ.", "VASP then ran HSE06 on six of the defect's structures and on the perfect cell, with the atoms held. Those are the states that were stable in r²SCAN or might become so, and the hybrid hasn't tested any other charge. The valence-band top is the perfect cell's highest level, moved by r²SCAN's step from its k-point to the true top, and the gap of 5.3 eV is HSE06's by our DFT code. These values leave out spin–orbit coupling, which narrows the ground state's gap by 0.11 eV.", "The study in r²SCAN has these doubts. The closed shell at a charge of +2 came out unstable beside a stable open one, from whose structure it wasn't started. So a lower form or spin of it may have been missed, and its energy and levels aren't settled. By this method a hole also traps itself in the perfect crystal, by 1.47 eV, so no more than the rest of its depth binds it to the defect. The hybrid ran only on its structures, so a level beside a charge of +2 isn't settled here either.", "As the Fermi level rises through the gap, the defect's charge seems to go from +3 to −2. (+3/−2) isn't settled, and came out 1.76 eV above the valence-band top and 3.53 eV below the conduction-band bottom. It takes more than one electron at once (negative U), and there the charge +2 lies 0.88 eV higher, +1 lies 0.43 eV higher, 0 lies 0.25 eV higher and −1 lies 0.41 eV higher.", "Counting from the valence-band top, the study from r²SCAN's energies, in the same gap, has (+3/−1) at 1.75 eV; (−1/−2) at 1.85 eV. That study's energy at a charge of −1 isn't plain r²SCAN's, whose self-interaction tends to spread a carrier. The trapped hole's energy is taken from its orbital, as calculated in the same structure without that carrier. Not all of that study's levels are settled.", "At a charge of −2, its 7 nearest F (at first 2.69 to 3.01 Å away) move by 0.1 to 0.6 Å outwards, and its 3 nearest O (at first 2.83 to 2.92 Å away) move about 0.05 Å outwards. At a charge of +3, with one unpaired electron and 89% of the atoms' spin on two O, one O atom nearby moves 3.7 Å, into the empty site, and then has 1 O at 1.17 Å, while one other O atom moves 2.8 Å towards the site.", "At a charge of +3, HSE06 leaves a force of 2.1 eV/Å, net of any in the perfect cell, on an atom, so that state might gain up to some tenths of an eV by relaxing. With self-interaction taken out, the study in r²SCAN traps a hole 1.85 eV from the valence-band top, at a charge of −1. Methods can differ by half an eV or more on such a carrier, even on one structure.", "At a charge of +4, +3, +2 and 0 at least one starting structure didn't settle, or rearranged the whole cell, and is left out. At a charge of 0 or above, the vacancy's holes can bond the anions around it in many ways. So further starting structures brought those anions together, or moved one towards the empty site. The most promising new structures, if any, were also relaxed in r²SCAN, and count where it finds them clearly lower. A still lower one isn't ruled out."]}, "run_times": {"this_property": ["Our DFT code, r²SCAN single point (20 atoms, 32 k-points): 19 s on 4 vCPUs (Intel Xeon).", "Our DFT code, HSE06 single point with band energies (20 atoms, 18 k-points, bands at 2 k-points): 53 s on 16 vCPUs (AMD EPYC).", "Our DFT code, r²SCAN single point with band energies (20 atoms, 60 k-points, bands at 4 k-points): 28 s on 4 vCPUs (Intel Xeon).", "Our DFT code, r²SCAN DFPT Γ-point phonons, permittivity and Born charges with their ground state (20 atoms, 32 k-points, further k-points of its own for the field's response): 57 s on 16 vCPUs (AMD EPYC).", "pydefect, finite-size charge corrections, 65 runs: 1 to 4 s each on 4 vCPUs, summing to 2.6 min.", "Its runs, timed or not, include those on the perfect crystal, and the semilocal search for the defect's structures."]}}